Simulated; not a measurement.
{"formula": "V6Si5", "space_group": "Ibam", "property": "electron–phonon coupling and superconductivity", "method": {"name": "An attempt at harmonic phonons and their coupling to the electrons by linear response in r²SCAN, without spin–orbit coupling, and then at the isotropic Eliashberg equations, with an assumed μ* of 0.13, the conventional value (arXiv:cond-mat/9604124), which we take at the phonons' root mean square energy", "program": "dft", "known_error": "In our tests on 39 superconductors it gave 0.3 to 5.5 times the measured transition temperature, and typically 1.3 times, on 20 its λ was typically 1.5 times the value inferred from experiment, and a few metals that hardly superconduct, or don't, got transitions of up to 12 K."}, "notes": ["Spin fluctuations are left out, and if they are strong here they would lower the transition, or remove it.", "In our test, V and two compounds of Ni got three to five times their measured transitions, and other crystals that are rich in V, Cr or Ni may too.", "The remaining notes are on the crystal's structure and ground state.", "r²SCAN can give a metal moments that are too large, or that the real one lacks, and can choose the wrong order."], "caution": "Some of these results are doubtful; see the notes after them.", "structure": {"cell": {"a": 7.46, "b": 15.864, "c": 4.806}, "sites": [["V", "8g", 0, 0.3107, 0.25], ["V", "8j", 0.116, 0.1429, 0], ["V", "8j", 0.2466, 0.4349, 0], ["Si", "4a", 0, 0, 0.25], ["Si", "8j", 0.0898, 0.5635, 0], ["Si", "8j", 0.2013, 0.7862, 0]], "relaxed_in": "r²SCAN", "starting_structure": "a measured one from the Crystallography Open Database"}, "values": {"electron_phonon_coupling_lambda": null, "superconducting_temperature_K": null}, "ground_state": {"method": "r²SCAN", "program": "dft", "energy_above_hull_meV_per_atom": 6, "magnetic_order": "ferrimagnetic"}, "notes_on_the_results": {"notes": ["No value is given. The ground state has moments, which a run in PBEsol didn't keep, and this calculation is of the crystal without them.", "The run's numbers follow all the same. They may be far off.", "The DFT code relaxed the crystal again in r²SCAN, where its volume is 0.6% smaller. Linear response gave its harmonic phonons and their coupling to the electrons, on a mesh that stands for a supercell 14 Å wide. The electrons' smearing of 0.4 eV, with which the phonons were calculated, can hide a weak charge-density wave. For the sums over the Fermi surface, the phonons and their coupling were interpolated onto a much denser mesh.", "Coupling: λ = 0.67, with 0.80 states per eV per atom at r²SCAN's Fermi level. The density of states is averaged over much less than 0.1 eV, and a mean over that range differs from it. The phonons that couple have a logarithmic mean of 24.7 meV and a root mean square of 28.1 meV, so λ⟨ω²⟩ = 526 meV². That product goes inversely as the mass of the atoms that move, so it weighs light atoms most, and compares the strength of scattering only between crystals of like masses. The highest phonon is 64.4 meV.", "Phonons under 22.7 meV give half of λ. By wavevector, the 46% of the zone that couples most strongly gives half. The three lowest of the 66 branches give 9%. By the atoms that move, V gives 0.47 and Si gives 0.19.", "Transition: the isotropic Eliashberg equations give 6.2 K with an assumed repulsion of μ* = 0.13 at the phonons' root mean square energy, 8.5 K with 0.10 and 4.3 K with 0.16. McMillan's formula gives 6.6 K, and Allen and Dynes's 6.8 K.", "The anisotropic equations, which let the gap vary over the Fermi surface as it can in a clean crystal, and follow the density of states away from the Fermi level, give 6.5 K. At a quarter of that temperature, the middle 90% of the states at the Fermi level have gaps of 0.78 to 1.12 meV, a spread of 34% of their mean.", "The coupling makes the electrons 1 + λ = 1.67 times as heavy, and with that their heat capacity over the temperature is γ = 34.66 mJ/(mol K²) per formula unit. The bands alone give a plasma energy of E = 2.2 eV and a Fermi speed of v = 0.17 × 10⁶ m/s, in the mean over directions. Without defects, the London penetration depth is then ħc√(1 + λ)/E = 114 nm. Mitrović's fit gives a superconducting gap of Δ = 0.959 meV for the isotropic transition, and so a coherence length of ħv/(πΔ(1 + λ)) = 22.9 nm.", "With an eighth of the points on the mesh for the Fermi surface, λ comes out within 1%, and the transition within 0.1 K. The density of states on the mesh for the Fermi surface is 9% above the converged one, so λ is probably about as much too high. The figure that is given for the states at the Fermi level is the converged one, and not the mesh's. There were 2 runs, in which the phonons' mesh, the k-points and the Fermi surface's mesh stood for supercells of the following widths. At 14, 29 and 86 Å, the Fermi surface wasn't well resolved, and λ was 0.67. The run at 14, 29 and 115 Å gave this result. The phonons' own mesh wasn't refined. The phonons were calculated directly at none of the wavevectors that would double the primitive cell, so an instability there could be missed."]}, "run_times": {"this_property": ["r²SCAN single point (22 atoms, 45 k-points): 12 s on 4 vCPUs (AMD EPYC).", "r²SCAN single point (22 atoms, 384 k-points): 14 s on 16 vCPUs (AMD EPYC).", "r²SCAN relaxation (22 atoms, 135 k-points, 5 steps): 15 s on 16 vCPUs (AMD EPYC).", "r²SCAN DFPT electron–phonon coupling with its ground state, Boltzmann resistivity and Eliashberg equations, 2 runs (22 atoms, 72 k-points, 9-point q-mesh): 2.3 h (1,944-point fine k- and q-mesh) and 3.5 h (4,608-point fine k- and q-mesh) on 60 vCPUs (Intel Xeon).", "Together these used 345 vCPU-hours."]}}